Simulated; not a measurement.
{"formula": "YNbO4", "space_group": "C2/c", "property": "doping limits", "method": {"name": "r²SCAN supercells of the charged native defects, at one k-point, corrected for their size, and set against HSE06's band edges", "program": "VASP 6.6.1, with our DFT code for the band edges and the permittivity, and pydefect 0.10.1 for the correction", "known_error": "Where two crystals' limits differed by 0.75 eV or more, the one with the lower value had reached the higher measured carrier density in 26 of 26 p-type pairs, mostly against three oxides, and 36 of 47 n-type ones, and in wide gaps the limits can be too hopeful by 0.7 eV or more."}, "notes": ["The limits are from vacancies of Y, Nb and O; the vacancy of a whole NbO₄ ion; interstitial Y, Nb and O; the antisites O on Y, O on Nb, Y on O, Nb on O, Nb on Y and Y on Nb. Net charges are in brackets, with any spin. With its electrons paired, each is taken at its usual charges, or, if it has none, at growing charges of both signs, up to one that is too great for it, and beyond 4 only as far as its ions' full charges lead. Unpaired electrons are tried where one of those states has a level for them. A listed state needn't be the defect's stable one anywhere in the gap, and at a high charge may include carriers that the host traps beside it. No molecular ion was calculated as an interstitial. The supercell has 60 atoms, and its images lie 9.8 Å apart. There, at one mean-value k-point, away from Γ, VASP relaxed 98 defect structures with PBEsol, and then, with r²SCAN, each defect's best at each charge that it held. A relaxation stops, often at its first step in the second functional, once it is predicted to gain under 4 meV more in the first or 8 meV in the second, and that gain is counted. One that runs out of steps may have up to 50 meV left. The size correction (after Kumagai and Oba) uses a static permittivity of 13 to 30 by axis.", "A limit is the Fermi level at which the first of these native defects costs nothing, and says nothing of whether a dopant dissolves or is shallow.", "Aligned by the mean electrostatic potential, HSE06's valence-band top lies 0.71 eV below r²SCAN's, and its conduction-band bottom 0.43 eV above r²SCAN's, whose gap is 4.10 eV with the supercell's settings. HSE06 can make a gap this wide too narrow, and both limits too hopeful. In our tests the limits were up to 0.7 eV too hopeful in main-group oxides and nitrides, and the gaps fell shortest in salts, while those of titanates and a tantalate were about right. The chemical potentials are bounded by the crystal's competing phases, calculated in our DFT code with r²SCAN at 0 K, and by O₂ at 1000 K and 1 bar, with free energies from CODATA and the NIST-JANAF tables. Any lower form of its own formula is ignored.", "The remaining notes are on the crystal's structure and ground state.", "In a wide-gap oxide of Ti, V, Nb, Ta, Mo or W, the gap in r²SCAN is typically 0 to 15% below the measured edge of absorption, by our tests."], "caution": "Some of these results are doubtful; see the notes after them.", "values": {"host_band_gap_eV": 5.24, "p_type_limit_above_valence_band_eV": 1.26, "n_type_limit_below_conduction_band_eV": 0.42, "growth_for_these_limits": "the best for each doping", "are_only_lower_bounds": true}, "structure": {"cell": {"a": 7.084, "b": 10.985, "c": 5.093, "beta": 131.81}, "sites": [["Y", "4e", 0, 0.1285, 0.25], ["Nb", "4e", 0, 0.6081, 0.25], ["O", "8f", 0.1604, 0.2896, 0.6617], ["O", "8f", 0.2469, 0.4675, 0.2017]], "relaxed_in": "r²SCAN", "starting_structure": "a measured one from the Crystallography Open Database"}, "ground_state": {"method": "r²SCAN", "program": "our DFT code", "energy_above_hull_meV_per_atom": 0, "magnetic_order": "none"}, "notes_on_the_results": {"notes": ["p-type limit: 1.26 eV, counted from the valence-band top into the gap. With the Fermi level there, the NbO₄ vacancy (3+) and Nb on Y (2+) cost nothing. This is in the growth that favours p-type doping most, with chemical potentials, counted from the elements at 0 K, of −8.51 eV for Y, −7.87 eV for Nb and −1.10 eV for O, in equilibrium with O₂ gas at 1000 K and 1 bar.", "In that growth, with the Fermi level at the valence-band top, the formation energies, in the order in which the donors would pin it, are −3.78 eV for the NbO₄ vacancy (3+), −2.52 eV for Nb on Y (2+), −2.23 eV for the O vacancy (2+), −5.73 eV for Nb on O (7+), −3.74 eV for interstitial Nb (5+), −3.38 eV for Nb on O (6+, spin 1/2), −1.87 eV for Y on O (5+), −1.30 eV for interstitial Nb (4+, spin 1/2), −0.39 eV for interstitial Y (3+), −0.17 eV for Nb on O (5+, spin 1), 0.59 eV for Y on O (4+, spin 1/2), 2.19 eV for Nb on O (4+, spin 1/2), 0.73 eV for Nb on Y (+, spin 1/2), 3.31 eV for O on Nb (4+, spin 3/2), 1.05 eV for the O vacancy (+, spin 1/2), 3.92 eV for Y on O (3+), 3.99 eV for O on Nb (3+), 3.01 eV for interstitial Y (2+, spin 1/2), 4.92 eV for Nb on O (3+), 4.40 eV for O on Nb (2+, spin 1/2), 7.48 eV for Y on O (2+, spin 1/2), 8.19 eV for Nb on O (2+, spin 1/2), 5.97 eV for O on Nb (+, spin 1), 7.23 eV for O on Y (+), 11.31 eV for Y on O (+, spin 1) and 11.67 eV for Nb on O (+). Around the NbO₄ vacancy (3+), its 8 nearest Y (at first 3.54 to 3.80 Å away) move about 0.15 Å outwards, and its 4 nearest Nb (at first 3.56 to 4.00 Å away) move about 0.1 Å inwards, counted from where the ion's middle was.", "n-type limit: 0.42 eV, counted from the conduction-band bottom into the gap. With the Fermi level there, the Y vacancy (3−) and Y on Nb (2−) cost nothing. This is in the growth that favours n-type doping most, with chemical potentials, counted from the elements at 0 K, of −4.76 eV for Y, −0.74 eV for Nb and −3.82 eV for O, in equilibrium with solid YNb₃O₆ from our own calculations. The limit depends on how stable solid YNb₃O₆ really is, for which only a predicted structure was used.", "In that growth, with the Fermi level at the conduction-band bottom, the formation energies, in the order in which the acceptors would pin it, are −1.27 eV for the Y vacancy (3−), −0.85 eV for Y on Nb (2−), −1.21 eV for the Nb vacancy (5−), −0.67 eV for O on Y (5−), 0.13 eV for interstitial O (3−, spin 1/2), 0.24 eV for interstitial O (2−), 1.94 eV for O on Y (4−, spin 1/2), 2.11 eV for the Nb vacancy (4−, spin 1/2), 3.68 eV for O on Nb (5−), 3.90 eV for O on Y (3−), 5.55 eV for O on Nb (4−, spin 1/2), 5.91 eV for Nb on O (3−), 7.34 eV for Y on O (3−), 7.88 eV for O on Nb (3−), 5.89 eV for Nb on O (2−, spin 1/2), 2.95 eV for interstitial O (−, spin 1/2), 3.18 eV for Y on Nb (−, spin 1/2), 6.99 eV for O on Y (2−, spin 1/2), 8.09 eV for Y on O (2−, spin 1/2), 4.54 eV for Nb on O (−), 10.21 eV for O on Nb (2−, spin 1/2), 8.23 eV for Y on O (−, spin 1), 10.59 eV for O on Y (−) and 13.72 eV for O on Nb (−, spin 1). Where a defect costs more at a greater charge, by these energies it never takes that charge with the Fermi level in the gap. For O on Nb (7−) there is only a rough estimate from PBEsol, by which it would pin the Fermi level later. Around the Y vacancy (3−), its 8 nearest O (at first 2.31 to 2.41 Å away) move about 0.15 Å outwards.", "O on Y (3+) and O on Y (2+) are left out, since each doesn't hold that charge here, and takes electrons from the valence band or from distant atoms. Whether a defect holds a charge was tested only in PBEsol or r²SCAN, so a state that is left out might be held with the Fermi level between r²SCAN's band edge and HSE06's. One of the runs for O on Nb (3+) gave no usable energy, so a cheaper form may have been missed. A hole or an electron in a wide orbital that is made of a band's own states is taken to move with that band's edge from r²SCAN to HSE06. The formation energies above include that change, which is 0.43 eV for Y on O (2−, spin 1/2).", "A self-trapped electron in the perfect crystal, which isn't counted here, costs nothing with the Fermi level 0.65 eV below the conduction-band bottom, so by this method it pins the Fermi level there first."]}, "run_times": {"this_property": ["Our DFT code, r²SCAN single point (12 atoms, 75 k-points): 4 s on 4 vCPUs (Intel Xeon).", "Our DFT code, HSE06 single point with band energies (12 atoms, 45 k-points, bands at 6 k-points): 35 s on 16 vCPUs (Intel Xeon).", "Our DFT code, r²SCAN single point with band energies (12 atoms, 128 k-points, bands at 4 k-points): 9 s on 4 vCPUs (Intel Xeon).", "Our DFT code, r²SCAN DFPT Γ-point phonons, permittivity and Born charges with their ground state (12 atoms, 75 k-points): 2.4 min on 16 vCPUs (Intel Xeon).", "pydefect, finite-size charge corrections, 155 runs: 2 to 3 s each on 4 vCPUs, summing to 5.5 min.", "Its runs, timed or not, include those on the perfect crystal, and any on an element, but not those behind its hull of competing phases."]}}